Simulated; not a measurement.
{"formula": "Li3PaV2S6", "space_group": "C2/m", "property": "magnetic ground state among collinear orders", "method": {"name": "r²SCAN", "program": "dft", "known_error": "On insulators without a U in our tests, it told rightly whether a magnet has a net moment or is an antiferromagnet in 124 of 135, missed measured ordered moments by 0.4 μB on average, and gave an order to 9 of 22 that really have none. Its competing phases and elements may have used any of our builds. Put on one zero, their energies agreed within 0.13 meV per atom in nine of ten, but about one magnetic run in fifty ended in another state."}, "notes": ["The moments are spins alone, and a site's is that within a sphere whose radius is about 0.4 of its atom's shortest bond.", "The values with spin–orbit coupling rest on a further run, with no atom moved and the spins started along c. All the others leave it out.", "Few compounds of Pa have been made, so a missing competing phase is likelier than usual.", "With spin–orbit coupling a gap in r²SCAN is usually too narrow, so it needn't be nearer the real one than the gap without."], "caution": "Some of these results are doubtful; see the notes after them.", "structure": {"cell": {"a": 6.267, "b": 10.852, "c": 6.542, "beta": 108.53}, "sites": [["Li", "2a", 0, 0, 0], ["Li", "4g", 0, 0.3322, 0], ["Pa", "2d", 0, 0.5, 0.5], ["V", "4h", 0, 0.1665, 0.5], ["S", "4i", 0.232, 0, 0.7417], ["S", "8j", 0.2459, 0.1742, 0.2595]], "relaxed_in": "r²SCAN", "starting_structure": "a calculated one from the Alexandria database"}, "values": {"magnetic_order": "antiferromagnetic", "kind_of_order_is_decided_in_this_method": true, "net_moment_μB_per_formula_unit": 0.0, "site_moments_μB": {"V": [2.22, -2.22]}, "with_spin_orbit": {"sizes_of_spin_moments_μB": {"V": 2.22}}, "without_it_on_the_same_k_points": {"sizes_of_spin_moments_μB": {"V": 2.22}}, "list_of_orders": [{"order": "the ground state's order (spins opposed in all of the V–V pairs at 3.65 Å, half at 6.51 Å and half at 7.47 Å)", "energy_meV_per_magnetic_atom": -58}, {"order": "spins opposed in 2/3 of the V–V pairs at 3.65 Å, 1/4 at 6.51 Å and all at 7.47 Å (0.1 μB on Pa)", "energy_meV_per_magnetic_atom": -44}, {"order": "spins opposed in 2/3 of the V–V pairs at 3.65 Å, half at 6.51 Å and all at 7.47 Å (0.1 μB on Pa)", "energy_meV_per_magnetic_atom": -42}, {"order": "spins opposed in 2/3 of the V–V pairs at 3.65 Å, 3/4 at 6.51 Å and none at 7.47 Å (0.1 μB on Pa)", "energy_meV_per_magnetic_atom": -42}, {"order": "parallel spins (0.4 μB on Pa)", "energy_meV_per_magnetic_atom": 0}]}, "ground_state": {"method": "r²SCAN", "program": "dft", "energy_above_hull_meV_per_atom": 0}, "notes_on_the_results": {"notes": ["By their coarse meshes of k-points, the list's energies can be several meV off.", "Spins are opposed in all of the V–V pairs at 3.62 Å. The spins form alternating (010) layers, 1.8 to 3.6 Å apart.", "This is the lowest state found from 19 collinear starts. The list's distances and energies, per V, are from rougher runs with fewer k-points, on the structure relaxed from parallel spins. With the two compared states relaxed and with the full k-points, this state lies 65 meV per V below parallel spins. The list leaves out further states, from −41 up.", "Without a U, the gap in r²SCAN of a compound with moments on an open d shell can be several times too narrow."]}}